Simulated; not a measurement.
{"series": "ZrO2 with 4 Al on cation sites and 2 anion vacancies, in a cell of 32 formula units, stress-free", "what_changes": "the dopants' arrangement", "about": "These values are gathered from the members' own records, and the series may have further members that aren't given here. A pair of members is compared in the methods that have both. The methods disagree on it if two put it in opposite orders, each by more than any stated margin, and it's otherwise too close to tell if one is within that margin. Signs are counted likewise. A percentage is null where the mean size is within the margin. Agreement between methods doesn't show that they're right.", "quantities": [{"quantity": "the monoclinic (P2₁/c) phase's energy over the polar phase's, in meV per formula unit"}, {"quantity": "the tetragonal (P4₂/nmc) phase's energy over the polar phase's, in meV per formula unit"}, {"quantity": "the polar phase's gap, in eV", "methods_and_checks": ["DFT, from structures that the learned potential PET-MAD proposed. Each semilocal functional has its own relaxations, and any other method is a single point on those of r²SCAN+rVV10. The gap counts a defect's level. The nearest checks against measurements follow. The HSE06 gap, against a film of Hf0.5Zr0.5O2: 6% too high on 1 value (mark 10%). This met our marks."], "members": [{"member": "in quasi-random arrangement 1", "note": "Its own record lists a doubt. The cell that is listed as the polar phase is strongly distorted, and lies 33% of the way to the tetragonal phase.", "r²SCAN+rVV10": 4.24, "r²SCAN": 4.28, "PBEsol": 3.76, "LDA": 3.75, "HSE06": 5.37}, {"member": "in quasi-random arrangement 2", "r²SCAN+rVV10": 3.72, "r²SCAN": 3.74, "PBEsol": 3.28, "LDA": 3.26, "HSE06": 4.85}, {"member": "in quasi-random arrangement 3", "note": "No value, as the polar phase relaxed to a structure nearer to the tetragonal phase."}, {"member": "clustered on neighbouring sites", "r²SCAN+rVV10": 3.97, "r²SCAN": 4.01, "PBEsol": 3.52, "LDA": 3.52, "HSE06": 5.08}, {"member": "filling adjacent cation planes in turn, normal to the polar phase's a axis", "note": "The polar phase isn't kept in r²SCAN and LDA. Its own record lists a doubt. The cell that is listed as the polar phase is strongly distorted, and lies 32% of the way to the tetragonal phase.", "r²SCAN+rVV10": 4.17, "PBEsol": 3.68, "HSE06": 5.3}, {"member": "filling adjacent cation planes in turn, normal to the polar phase's b axis", "note": "The polar phase isn't kept in LDA. Its own record lists a doubt. The cell that is listed as the polar phase is strongly distorted, and lies 43% of the way to the tetragonal phase.", "r²SCAN+rVV10": 4.13, "r²SCAN": 4.15, "PBEsol": 3.64, "HSE06": 5.27}, {"member": "filling adjacent cation planes in turn, normal to the polar phase's c axis", "note": "Its own record lists a doubt. The cell that is listed as the polar phase is strongly distorted, and lies 25% of the way to the tetragonal phase.", "r²SCAN+rVV10": 4.13, "r²SCAN": 4.14, "PBEsol": 3.69, "LDA": 3.71, "HSE06": 5.3}], "agreement": {"margin": 0.03, "all methods": {"on_each_member's_sign": {"agree": 6, "disagree": 0}, "on_each_pair's_order": {"agree": 12, "disagree": 0, "too_close_to_tell": 3}}, "PBEsol against r²SCAN+rVV10": {"on_each_member's_sign": {"agree": 6, "disagree": 0}, "on_each_pair's_order": {"agree": 13, "disagree": 0, "too_close_to_tell": 2}, "mean_difference": -0.465, "mean_absolute_difference_as_percent_of_the_mean_size": 11.5, "mean_absolute_difference_in_changes_between_members_as_percent_of_their_mean_size": 13.4}, "HSE06 against r²SCAN+rVV10": {"on_each_member's_sign": {"agree": 6, "disagree": 0}, "on_each_pair's_order": {"agree": 12, "disagree": 0, "too_close_to_tell": 3}, "mean_difference": 1.13, "mean_absolute_difference_as_percent_of_the_mean_size": 28.0, "mean_absolute_difference_in_changes_between_members_as_percent_of_their_mean_size": 10.3}, "r²SCAN against r²SCAN+rVV10": {"on_each_member's_sign": {"agree": 5, "disagree": 0}, "on_each_pair's_order": {"agree": 9, "disagree": 0, "too_close_to_tell": 1}, "mean_difference": 0.026, "mean_absolute_difference_as_percent_of_the_mean_size": 0.6, "mean_absolute_difference_in_changes_between_members_as_percent_of_their_mean_size": 6.7}, "LDA against r²SCAN+rVV10": {"on_each_member's_sign": {"agree": 4, "disagree": 0}, "on_each_pair's_order": {"agree": 6, "disagree": 0}, "mean_difference": -0.455, "mean_absolute_difference_as_percent_of_the_mean_size": 11.3, "mean_absolute_difference_in_changes_between_members_as_percent_of_their_mean_size": 12.8}}}, {"quantity": "the barrier to uniform reversal across the cation planes, in meV per formula unit"}, {"quantity": "the barrier on the lowest free path found, in meV per formula unit"}, {"quantity": "the polarisation that reverses across the cation planes, in μC/cm²", "methods_and_checks": ["DFT, from structures that the learned potential PET-MAD proposed. Each semilocal functional has its own relaxations, and any other method is a single point on those of r²SCAN+rVV10. The nearest checks against measurements follow, for r²SCAN+rVV10. The polarisation by the tetragonal route, against spontaneous ones inferred from Y-doped HfO2 films: 12% off on 3 values (mark 20%). This met our marks. That polarisation, against √3 times the remanent one of (111) HfO2 films with Ce, Y or Zr: 2.1 times as large on 5 values (mark 20%); the changes are 46% off; 2 of 2 go the right way. This missed our marks. A remanent value counts only the part of a film that is polar and switches."], "members": [{"member": "in quasi-random arrangement 1", "note": "Its own record lists a doubt. The cell that is listed as the polar phase is strongly distorted, and lies 33% of the way to the tetragonal phase.", "r²SCAN+rVV10": 80.1, "r²SCAN": 81.3, "PBEsol": 79.0, "LDA": 79.2}, {"member": "in quasi-random arrangement 2", "note": "Its own record lists a doubt. On the route across the cation planes, in r²SCAN+rVV10, r²SCAN, PBEsol and LDA, an atom ends on another site than its own, as when it fills a vacancy. That hop is part of the route's energies and of the charge that it moves.", "r²SCAN+rVV10": 82.4, "r²SCAN": 83.7, "PBEsol": 81.4, "LDA": 82.5}, {"member": "in quasi-random arrangement 3", "note": "No value, as the polar phase relaxed to a structure nearer to the tetragonal phase."}, {"member": "clustered on neighbouring sites", "note": "Its own record lists a doubt. In LDA, the reversed state of the route across the cation planes relaxed to a structure nearer to the tetragonal phase.", "r²SCAN+rVV10": 82.1, "r²SCAN": 83.3, "PBEsol": 80.4}, {"member": "filling adjacent cation planes in turn, normal to the polar phase's a axis", "note": "The polar phase isn't kept in r²SCAN and LDA. Its own record lists a doubt. The cell that is listed as the polar phase is strongly distorted, and lies 32% of the way to the tetragonal phase.", "r²SCAN+rVV10": 82.5, "PBEsol": 82.9}, {"member": "filling adjacent cation planes in turn, normal to the polar phase's b axis", "note": "The polar phase isn't kept in LDA. Its own record lists a doubt. The cell that is listed as the polar phase is strongly distorted, and lies 43% of the way to the tetragonal phase. On the route across the cation planes, in r²SCAN+rVV10, r²SCAN and PBEsol, an atom ends on another site than its own, as when it fills a vacancy. That hop is part of the route's energies and of the charge that it moves.", "r²SCAN+rVV10": 79.4, "r²SCAN": 80.1, "PBEsol": 78.6}, {"member": "filling adjacent cation planes in turn, normal to the polar phase's c axis", "note": "Its own record lists a doubt. The cell that is listed as the polar phase is strongly distorted, and lies 25% of the way to the tetragonal phase.", "r²SCAN+rVV10": 75.1, "r²SCAN": 76.2, "PBEsol": 74.0, "LDA": 74.2}], "agreement": {"margin": 0.3, "all methods": {"on_each_member's_sign": {"agree": 6, "disagree": 0}, "on_each_pair's_order": {"agree": 13, "disagree": 0, "too_close_to_tell": 2}}, "PBEsol against r²SCAN+rVV10": {"on_each_member's_sign": {"agree": 6, "disagree": 0}, "on_each_pair's_order": {"agree": 13, "disagree": 0, "too_close_to_tell": 2}, "mean_difference": -0.883, "mean_absolute_difference_as_percent_of_the_mean_size": 1.3, "mean_absolute_difference_in_changes_between_members_as_percent_of_their_mean_size": 24.0}, "r²SCAN against r²SCAN+rVV10": {"on_each_member's_sign": {"agree": 5, "disagree": 0}, "on_each_pair's_order": {"agree": 9, "disagree": 0, "too_close_to_tell": 1}, "mean_difference": 1.1, "mean_absolute_difference_as_percent_of_the_mean_size": 1.4, "mean_absolute_difference_in_changes_between_members_as_percent_of_their_mean_size": 7.5}, "LDA against r²SCAN+rVV10": {"on_each_member's_sign": {"agree": 3, "disagree": 0}, "on_each_pair's_order": {"agree": 3, "disagree": 0}, "mean_difference": -0.567, "mean_absolute_difference_as_percent_of_the_mean_size": 0.8, "mean_absolute_difference_in_changes_between_members_as_percent_of_their_mean_size": 13.7}}}]}